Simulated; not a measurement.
{"formula": "HfAu2Zn8", "space_group": "Immm", "property": "optical response and colour of a metal", "method": {"name": "r²SCAN", "program": "dft", "known_error": "In our tests on 21 metals, its reflectance near 633 nm missed the measured one by 4 percentage points in the median, but by 19 to 28 in copper, TiN and AuAl₂, and in an earlier test by 38 in VN."}, "notes": ["The spectrum is that of independent particles, without local fields or spin–orbit coupling. The free electrons' damping isn't calculated, but taken as 0.1 eV. The transitions between bands are smeared by 0.1 eV, and their lifetimes, which would smooth peaks and dips, are left out.", "A reflectance is a flat surface's at normal incidence, and the colour is that of its mirror reflection in daylight. They and ε are means over polarisations. The film is free-standing and has that mean ε, and the sunlight is AM1.5G. The sphere is far smaller than the wavelength, and a value for a range is a mean over photon energy.", "The lowest plasmon is taken as the first energy at which ε₁ rises through zero with an ε₂ under 2, or under 5 if that zero is sharp. The strongest peak of energy loss can lie far higher. Over 8 eV ε₁ often grazes zero, so the plasmon can be many eV wide, and another zero could have counted. Its energy hasn't been tested against measurement."], "structure": {"cell": {"a": 4.432, "b": 7.247, "c": 10.941}, "sites": [["Hf", "2a", 0, 0, 0], ["Au", "4h", 0, 0.2169, 0.5], ["Zn", "4i", 0, 0, 0.2815], ["Zn", "4j", 0.5, 0, 0.1629], ["Zn", "8l", 0, 0.3221, 0.1333]], "relaxed_in": "r²SCAN", "starting_structure": "a calculated one from the Alexandria database"}, "values": {"unscreened_plasma_energy_of_free_electrons_eV": 4.26, "least_unscreened_plasma_energy_over_polarisations_eV": 3.28, "polarisation_of_plasmon_and_onset": "along a", "lowest_plasmon_eV": 12.44, "interband_onset_eV": null, "reflectance_percent": {"450 nm": 63, "550 nm": 63, "633 nm": 62, "650 nm": 63}, "permittivity_at_633_nm": {"ε1": -4.4, "ε2": 28}, "interband_ε2": {"0.5 eV": 60, "0.75 eV": 50, "1 eV": 53, "1.25 eV": 45, "1.5 eV": 38, "2 eV": 28, "3 eV": 16, "5 eV": 5.0}, "plasmonic_quality_−ε1/ε2_at_633_nm": 0.16, "colour_CIELAB": {"L*": 83, "a*": -1, "b*": 0, "C*": 1}, "sunlight_absorbed_by_an_opaque_piece_percent": 34, "daylight_through_a_10_nm_film_percent": 15, "width_of_hyperbolic_range_eV": 0.0, "absorption_of_a_small_sphere_in_water_um2_per_um3": {"400 to 700 nm": 11, "700 to 1350 nm": 3.4}, "mean_interband_ε2_from_800_to_2500_nm": 48}, "ground_state": {"method": "r²SCAN", "program": "dft", "energy_above_hull_meV_per_atom": 76, "magnetic_order": "none"}, "notes_on_the_results": {"notes": ["The free electrons' plasma energy is 4.26 eV (5.5 along a, 3.3 along b and 3.7 along c). The plasmon is given for light polarised along a, where the crystal conducts best. With the transitions between bands, the lowest plasmon lies at 12.44 eV, where that polarisation's ε₁ rises through zero and ε₂, with the free electrons' part, is 0.99.", "For light polarised along a, the ε₂ of the transitions between bands is already over 1 at 0.3 eV, the lowest energy that is looked at, so no onset is given. A clear window, in which it stays under 1 just above the plasmon, is looked for only where the plasmon lies under 5 eV.", "At 633 nm, depending on the polarisation, it reflects 64% along a, 59% along b and 64% along c, a contrast of 4 points by the unrounded values.", "The absorption of a small sphere of it in water has no strong, clear peak between 0.5 and 5 eV, but rises to 94 μm² per μm³ by 5 eV. The sphere's plasmon needs ε₁ near −3.5 and a small ε₂.", "From 0.47 eV to 1.44 eV, ε₁ is negative for one polarisation and positive for another, and that is the widest of several such stretches. But to count as hyperbolic it has to be larger in size than ε₂ in both, and no such range is 0.05 eV wide. Within that stretch it comes nearest at 0.88 eV, where ε is −28 + 58i along a, 25 + 52i along b and 16 + 48i along c."]}, "run_times": {"this_property": ["r²SCAN single point with independent-particle optics (11 atoms, 320 k-points, 80-point k-mesh for the optics, 139 bands, k·p interpolation between the k-points): 92 s on 4 vCPUs (AMD EPYC)."]}}